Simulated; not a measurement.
{"material": "amorphous Be₀.₉Ti₀.₁O₀.₉₄N₀.₁ on GaN", "family": "amorphous insulators on GaN and silicon carbide", "design": {"channel": "GaN", "host": "Be", "guest": "Ti", "share": 0.1, "nitrogen": 0.1}, "what": "one periodic stack of amorphous Be₀.₉Ti₀.₁O₀.₉₄N₀.₁ and GaN(0001), with two interfaces", "formula": "Be63Ga120Ti7H18N128O74", "method": "Quenched from the melt with the learned potential PET-MAD, and partly relaxed in r²SCAN with the channel's inner planes held. The barriers use this stack's line-up, HSE06 edges for the channel, and dielectric-dependent PBE0 edges for the vibrating glass. The channel is two mirrored halves, whose backs are capped with hydrogen and face each other across a gap.", "check_against_measurements": {"summary": "Barriers for holes were compared with 18 photoemission values from three groups, mostly of simple oxides on GaN. A change of insulator within one group's values was 0.63 eV off, against 1.03 eV for predicting no change, but among the metal oxides alone it was hardly better than predicting no change. Barriers for electrons failed the same check (1.6 eV off, no better than no change), and oxynitrides, the interface's own dipole and the other properties are unchecked.", "properties": {"barrier for holes": {"bar": "missed, with an error in a change of 0.63 eV, where 0.5 was allowed and predicting no change gives 1.03", "least_change_taken_as_resolved": "0.65 eV"}}, "failed": {"barrier for electrons": "an error in a change of 1.63 eV, against a bar of 0.50 and 1.60 for predicting no change"}}, "known_limit": "Against 12 measured cases on GaN and SiC, ten of this method's conduction edges were within about 0.8 eV, as often high as low. MgO's was about 3 eV too low, and that of an oxide of Al and Ti 1.5 eV too high. So a change in the barrier for electrons between insulators was no better than predicting none.", "caveats": ["By our own rule, a cell is partly crystallised if its cations' strongest Bragg peak is over half a perfect crystal's. Glassy ones have 0.15 to 0.4 of it, and some lie between.", "The hybrid's gaps of these glasses can miss those of real films by about 2 eV either way. Silica's is 9.9 eV against a measured 8.9 (Afanas'ev and Stesmans, 2000), and MgO's barriers on GaN are 2.3 eV for holes and 0.1 for electrons, against a measured 1.2 and 2.8 (Supardan and colleagues, 2019)."], "quench_ps": 15.0, "partly_crystallised": false, "strongest_bragg_peak_of_the_cations": 0.136, "barriers_ev": {"electrons": 1.301, "holes": 1.663}, "r2scan_gap_at_one_k_point_ev": 2.348, "largest_force_left_ev_angstrom": 0.055, "structure_from_learned_potential": {"lattice_angstrom": [[9.567, 5.524, 0.0], [-9.567, 5.524, 0.0], [0.0, 0.0, 43.763]], "sites_fractional": [["Ga", 0.0094, 0.5039, 0.6425], ["Ga", 0.1668, 0.8327, 0.638], ["Ga", 0.9996, 0.9952, 0.6435], ["Ga", 0.1697, 0.3276, 0.6414], ["Ga", 0.337, 0.6593, 0.641], ["Ga", 0.3443, 0.1674, 0.6434], ["Ga", 0.5109, 0.5017, 0.643], ["Ga", 0.6708, 0.8356, 0.6395], ["Ga", 0.4958, 0.9928, 0.6411], ["Ga", 0.6735, 0.3309, 0.6367], ["Ga", 0.8356, 0.664, 0.6387], ["Ga", 0.8348, 0.1672, 0.6434], ["N", 0.1734, 0.6671, 0.6263], ["N", 0.3345, 0.0007, 0.626], ["N", 0.1712, 0.1592, 0.6289], ["N", 0.3402, 0.4938, 0.6268], ["N", 0.5008, 0.8291, 0.6267], ["N", 0.5039, 0.3334, 0.626], ["N", 0.6701, 0.6673, 0.626], ["N", 0.8397, 0.0045, 0.6271], ["N", 0.6655, 0.1574, 0.6261], ["N", 0.8424, 0.5012, 0.626], ["N", 0.9994, 0.833, 0.6254], ["N", 0.0025, 0.3336, 0.6265], ["Ga", 0.1672, 0.6657, 0.5817], ["Ga", 0.3341, 0.0013, 0.5816], ["Ga", 0.1674, 0.1652, 0.583], ["Ga", 0.3344, 0.4987, 0.5822], ["Ga", 0.4997, 0.8327, 0.5818], ["Ga", 0.4992, 0.3334, 0.5818], ["Ga", 0.6661, 0.666, 0.5815], ["Ga", 0.8351, 0.0018, 0.5823], ["Ga", 0.6669, 0.1643, 0.5817], ["Ga", 0.8357, 0.5007, 0.5812], ["Ga", 0.9997, 0.8342, 0.5813], ["Ga", 0.9999, 0.3333, 0.5824], ["N", 0.0, 0.5, 0.5672], ["N", 0.1667, 0.8333, 0.5672], ["N", 0.0, 0.0, 0.5672], ["N", 0.1667, 0.3333, 0.5672], ["N", 0.3333, 0.6667, 0.5672], ["N", 0.3333, 0.1667, 0.5672], ["N", 0.5, 0.5, 0.5672], ["N", 0.6667, 0.8333, 0.5672], ["N", 0.5, 0.0, 0.5672], ["N", 0.6667, 0.3333, 0.5672], ["N", 0.8333, 0.6667, 0.5672], ["N", 0.8333, 0.1667, 0.5672], ["Ga", 0.0, 0.5, 0.5224], ["Ga", 0.1667, 0.8333, 0.5224], ["Ga", 0.0, 0.0, 0.5224], ["Ga", 0.1667, 0.3333, 0.5224], ["Ga", 0.3333, 0.6667, 0.5224], ["Ga", 0.3333, 0.1667, 0.5224], ["Ga", 0.5, 0.5, 0.5224], ["Ga", 0.6667, 0.8333, 0.5224], ["Ga", 0.5, 0.0, 0.5224], ["Ga", 0.6667, 0.3333, 0.5224], ["Ga", 0.8333, 0.6667, 0.5224], ["Ga", 0.8333, 0.1667, 0.5224], ["N", 0.1667, 0.6667, 0.5078], ["N", 0.3333, 1.0, 0.5078], ["N", 0.1667, 0.1667, 0.5078], ["N", 0.3333, 0.5, 0.5078], ["N", 0.5, 0.8333, 0.5078], ["N", 0.5, 0.3333, 0.5078], ["N", 0.6667, 0.6667, 0.5078], ["N", 0.8333, 1.0, 0.5078], ["N", 0.6667, 0.1667, 0.5078], ["N", 0.8333, 0.5, 0.5078], ["N", 0.0, 0.8333, 0.5078], ["N", 1.0, 0.3333, 0.5078], ["Ga", 0.1667, 0.6667, 0.4631], ["Ga", 0.3333, 1.0, 0.4631], ["Ga", 0.1667, 0.1667, 0.4631], ["Ga", 0.3333, 0.5, 0.4631], ["Ga", 0.5, 0.8333, 0.4631], ["Ga", 0.5, 0.3333, 0.4631], ["Ga", 0.6667, 0.6667, 0.4631], ["Ga", 0.8333, 1.0, 0.4631], ["Ga", 0.6667, 0.1667, 0.4631], ["Ga", 0.8333, 0.5, 0.4631], ["Ga", 0.0, 0.8333, 0.4631], ["Ga", 1.0, 0.3333, 0.4631], ["N", 0.0, 0.5, 0.4485], ["N", 0.1667, 0.8333, 0.4485], ["N", 0.0, 0.0, 0.4485], ["N", 0.1667, 0.3333, 0.4485], ["N", 0.3333, 0.6667, 0.4485], ["N", 0.3333, 0.1667, 0.4485], ["N", 0.5, 0.5, 0.4485], ["N", 0.6667, 0.8333, 0.4485], ["N", 0.5, 0.0, 0.4485], ["N", 0.6667, 0.3333, 0.4485], ["N", 0.8333, 0.6667, 0.4485], ["N", 0.8333, 0.1667, 0.4485], ["Ga", 0.0, 0.5, 0.4037], ["Ga", 0.1667, 0.8333, 0.4037], ["Ga", 0.0, 0.0, 0.4037], ["Ga", 0.1667, 0.3333, 0.4037], ["Ga", 0.3333, 0.6667, 0.4037], ["Ga", 0.3333, 0.1667, 0.4037], ["Ga", 0.5, 0.5, 0.4037], ["Ga", 0.6667, 0.8333, 0.4037], ["Ga", 0.5, 0.0, 0.4037], ["Ga", 0.6667, 0.3333, 0.4037], ["Ga", 0.8333, 0.6667, 0.4037], ["Ga", 0.8333, 0.1667, 0.4037], ["N", 0.1667, 0.6667, 0.3891], ["N", 0.3333, 1.0, 0.3891], ["N", 0.1667, 0.1667, 0.3891], ["N", 0.3333, 0.5, 0.3891], ["N", 0.5, 0.8333, 0.3891], ["N", 0.5, 0.3333, 0.3891], ["N", 0.6667, 0.6667, 0.3891], ["N", 0.8333, 1.0, 0.3891], ["N", 0.6667, 0.1667, 0.3891], ["N", 0.8333, 0.5, 0.3891], ["N", 0.0, 0.8333, 0.3891], ["N", 1.0, 0.3333, 0.3891], ["H", 0.3333, 1.0, 0.3658], ["H", 0.1667, 0.1667, 0.3658], ["H", 0.3333, 0.5, 0.3658], ["H", 0.5, 0.8333, 0.3658], ["H", 0.6667, 0.6667, 0.3658], ["H", 0.6667, 0.1667, 0.3658], ["H", 0.8333, 0.5, 0.3658], ["H", 0.0, 0.8333, 0.3658], ["H", 1.0, 0.3333, 0.3658], ["Ga", 0.998, 0.4989, 0.0028], ["Ga", 0.1711, 0.8385, 0.9993], ["Ga", 0.0022, 0.0022, 0.9997], ["Ga", 0.1643, 0.3354, 0.9982], ["Ga", 0.3259, 0.6664, 0.9992], ["Ga", 0.3412, 0.1714, 0.0005], ["Ga", 0.4927, 0.5066, 0.9988], ["Ga", 0.6701, 0.8412, 0.0003], ["Ga", 0.4994, 0.995, 0.0], ["Ga", 0.6634, 0.3319, 0.0007], ["Ga", 0.8313, 0.6634, 0.0009], ["Ga", 0.8354, 0.1675, 0.0014], ["N", 0.1611, 0.6699, 0.0154], ["N", 0.3366, 0.003, 0.0153], ["N", 0.1711, 0.1704, 0.0128], ["N", 0.3268, 0.5003, 0.015], ["N", 0.4976, 0.8284, 0.0153], ["N", 0.5012, 0.3421, 0.0143], ["N", 0.6658, 0.6694, 0.0132], ["N", 0.8383, 0.0029, 0.0163], ["N", 0.6649, 0.1648, 0.0141], ["N", 0.8302, 0.4969, 0.0158], ["N", 0.0006, 0.8334, 0.0132], ["N", 0.001, 0.3345, 0.0159], ["Ga", 0.1667, 0.6676, 0.0595], ["Ga", 0.3339, 0.0001, 0.0594], ["Ga", 0.1673, 0.1678, 0.0585], ["Ga", 0.3322, 0.5, 0.059], ["Ga", 0.4995, 0.8322, 0.0592], ["Ga", 0.5002, 0.335, 0.0591], ["Ga", 0.666, 0.667, 0.0587], ["Ga", 0.8341, 0.0001, 0.0599], ["Ga", 0.6663, 0.166, 0.0591], ["Ga", 0.833, 0.4995, 0.0599], ["Ga", 0.0007, 0.8336, 0.0587], ["Ga", 0.0009, 0.3333, 0.0598], ["N", 0.0, 0.5, 0.074], ["N", 0.1667, 0.8333, 0.074], ["N", 0.0, 0.0, 0.074], ["N", 0.1667, 0.3333, 0.074], ["N", 0.3333, 0.6667, 0.074], ["N", 0.3333, 0.1667, 0.074], ["N", 0.5, 0.5, 0.074], ["N", 0.6667, 0.8333, 0.074], ["N", 0.5, 0.0, 0.074], ["N", 0.6667, 0.3333, 0.074], ["N", 0.8333, 0.6667, 0.074], ["N", 0.8333, 0.1667, 0.074], ["Ga", 0.0, 0.5, 0.1187], ["Ga", 0.1667, 0.8333, 0.1187], ["Ga", 0.0, 0.0, 0.1187], ["Ga", 0.1667, 0.3333, 0.1187], ["Ga", 0.3333, 0.6667, 0.1187], ["Ga", 0.3333, 0.1667, 0.1187], ["Ga", 0.5, 0.5, 0.1187], ["Ga", 0.6667, 0.8333, 0.1187], ["Ga", 0.5, 0.0, 0.1187], ["Ga", 0.6667, 0.3333, 0.1187], ["Ga", 0.8333, 0.6667, 0.1187], ["Ga", 0.8333, 0.1667, 0.1187], ["N", 0.1667, 0.6667, 0.1333], ["N", 0.3333, 1.0, 0.1333], ["N", 0.1667, 0.1667, 0.1333], ["N", 0.3333, 0.5, 0.1333], ["N", 0.5, 0.8333, 0.1333], ["N", 0.5, 0.3333, 0.1333], ["N", 0.6667, 0.6667, 0.1333], ["N", 0.8333, 1.0, 0.1333], ["N", 0.6667, 0.1667, 0.1333], ["N", 0.8333, 0.5, 0.1333], ["N", 0.0, 0.8333, 0.1333], ["N", 1.0, 0.3333, 0.1333], ["Ga", 0.1667, 0.6667, 0.178], ["Ga", 0.3333, 1.0, 0.178], ["Ga", 0.1667, 0.1667, 0.178], ["Ga", 0.3333, 0.5, 0.178], ["Ga", 0.5, 0.8333, 0.178], ["Ga", 0.5, 0.3333, 0.178], ["Ga", 0.6667, 0.6667, 0.178], ["Ga", 0.8333, 1.0, 0.178], ["Ga", 0.6667, 0.1667, 0.178], ["Ga", 0.8333, 0.5, 0.178], ["Ga", 0.0, 0.8333, 0.178], ["Ga", 1.0, 0.3333, 0.178], ["N", 0.0, 0.5, 0.1927], ["N", 0.1667, 0.8333, 0.1927], ["N", 0.0, 0.0, 0.1927], ["N", 0.1667, 0.3333, 0.1927], ["N", 0.3333, 0.6667, 0.1927], ["N", 0.3333, 0.1667, 0.1927], ["N", 0.5, 0.5, 0.1927], ["N", 0.6667, 0.8333, 0.1927], ["N", 0.5, 0.0, 0.1927], ["N", 0.6667, 0.3333, 0.1927], ["N", 0.8333, 0.6667, 0.1927], ["N", 0.8333, 0.1667, 0.1927], ["Ga", 0.0, 0.5, 0.2374], ["Ga", 0.1667, 0.8333, 0.2374], ["Ga", 0.0, 0.0, 0.2374], ["Ga", 0.1667, 0.3333, 0.2374], ["Ga", 0.3333, 0.6667, 0.2374], ["Ga", 0.3333, 0.1667, 0.2374], ["Ga", 0.5, 0.5, 0.2374], ["Ga", 0.6667, 0.8333, 0.2374], ["Ga", 0.5, 0.0, 0.2374], ["Ga", 0.6667, 0.3333, 0.2374], ["Ga", 0.8333, 0.6667, 0.2374], ["Ga", 0.8333, 0.1667, 0.2374], ["N", 0.1667, 0.6667, 0.252], ["N", 0.3333, 1.0, 0.252], ["N", 0.1667, 0.1667, 0.252], ["N", 0.3333, 0.5, 0.252], ["N", 0.5, 0.8333, 0.252], ["N", 0.5, 0.3333, 0.252], ["N", 0.6667, 0.6667, 0.252], ["N", 0.8333, 1.0, 0.252], ["N", 0.6667, 0.1667, 0.252], ["N", 0.8333, 0.5, 0.252], ["N", 0.0, 0.8333, 0.252], ["N", 1.0, 0.3333, 0.252], ["H", 0.3333, 1.0, 0.2753], ["H", 0.1667, 0.1667, 0.2753], ["H", 0.3333, 0.5, 0.2753], ["H", 0.5, 0.8333, 0.2753], ["H", 0.6667, 0.6667, 0.2753], ["H", 0.6667, 0.1667, 0.2753], ["H", 0.8333, 0.5, 0.2753], ["H", 0.0, 0.8333, 0.2753], ["H", 1.0, 0.3333, 0.2753], ["O", 0.9962, 0.8099, 0.9175], ["O", 0.3292, 0.0049, 0.7246], ["O", 0.2377, 0.0286, 0.9103], ["O", 0.4997, 0.3751, 0.9145], ["O", 0.564, 0.5036, 0.8588], ["N", 0.9362, 0.4268, 0.8618], ["N", 0.1434, 0.3228, 0.6835], ["O", 0.6643, 0.3422, 0.9579], ["Ti", 0.8238, 0.6574, 0.9188], ["O", 0.8491, 0.6819, 0.6819], ["Be", 0.9847, 0.9515, 0.8034], ["Be", 0.7202, 0.5664, 0.8529], ["O", 0.2634, 0.7531, 0.7212], ["Be", 0.916, 0.2836, 0.8781], ["Be", 0.2298, 0.5772, 0.8906], ["Be", 0.8042, 0.4024, 0.8431], ["O", 0.1559, 0.835, 0.8604], ["O", 0.0158, 0.8245, 0.7293], ["Be", 0.8406, 0.5171, 0.7531], ["Be", 0.6204, 0.3226, 0.7436], ["Be", 0.1969, 0.732, 0.8005], ["O", 0.8712, 0.1762, 0.9602], ["Be", 0.2122, 0.1783, 0.8336], ["O", 0.1813, 0.1251, 0.7202], ["Ti", 0.0309, 0.0133, 0.9131], ["O", 0.6997, 0.1001, 0.7782], ["O", 0.9667, 0.9516, 0.6868], ["O", 0.1622, 0.2049, 0.9071], ["Be", 0.9016, 0.6639, 0.8093], ["N", 0.9589, 0.3142, 0.7898], ["O", 0.7408, 0.7229, 0.7263], ["Be", 0.4854, 0.4586, 0.8278], ["Be", 0.5801, 0.6551, 0.7367], ["Be", 0.7949, 0.2618, 0.7833], ["Be", 0.0708, 0.9761, 0.7142], ["Be", 0.0411, 0.7304, 0.7557], ["N", 0.2842, 0.6585, 0.9573], ["O", 0.3838, 0.1706, 0.9587], ["Be", 0.9821, 0.3212, 0.9468], ["Be", 0.7238, 0.2444, 0.6966], ["O", 0.8052, 0.6916, 0.8737], ["O", 0.7331, 0.3608, 0.7744], ["O", 0.995, 0.0095, 0.9577], ["Ti", 0.1172, 0.3597, 0.7597], ["O", 0.0532, 0.6138, 0.814], ["O", 0.8004, 0.1309, 0.8674], ["Be", 0.2868, 0.0279, 0.9439], ["Be", 0.4394, 0.3813, 0.7681], ["O", 0.8865, 0.6675, 0.7733], ["O", 0.3354, 0.6197, 0.682], ["Be", 0.5484, 0.3455, 0.6888], ["O", 0.4458, 0.5142, 0.9579], ["O", 0.146, 0.8279, 0.6799], ["Be", 0.6818, 0.7246, 0.8829], ["Be", 0.813, 0.8118, 0.6934], ["Be", 0.074, 0.5567, 0.8475], ["O", 0.4008, 0.0338, 0.8081], ["O", 0.2829, 0.4944, 0.909], ["Ti", 0.7676, 0.9632, 0.7768], ["O", 0.4153, 0.5468, 0.8173], ["Be", 0.8751, 0.8426, 0.8571], ["Be", 0.4872, 0.9566, 0.8946], ["O", 0.6755, 0.3291, 0.6782], ["N", 0.8416, 0.2057, 0.6865], ["O", 0.5119, 0.7387, 0.7256], ["Be", 0.5178, 0.2936, 0.9426], ["O", 0.0163, 0.9672, 0.8706], ["N", 0.3537, 0.234, 0.8608], ["Be", 0.857, 0.0283, 0.9496], ["O", 0.7297, 0.9955, 0.7317], ["O", 0.1992, 0.5105, 0.7965], ["O", 0.9015, 0.9144, 0.7699], ["O", 0.4708, 0.9322, 0.758], ["O", 0.2256, 0.5918, 0.8559], ["Be", 0.8178, 0.4657, 0.9487], ["O", 0.6964, 0.841, 0.6808], ["Be", 0.2312, 0.4773, 0.6961], ["Be", 0.309, 0.5273, 0.9453], ["Be", 0.3353, 0.1591, 0.7238], ["O", 0.4122, 0.1952, 0.6858], ["Ti", 0.1704, 0.8266, 0.8995], ["Be", 0.0027, 0.7634, 0.6957], ["O", 0.2221, 0.8757, 0.9575], ["O", 0.4584, 0.2829, 0.7439], ["O", 0.0058, 0.5807, 0.7435], ["Be", 0.0474, 0.4766, 0.7995], ["Be", 0.7663, 0.9989, 0.8417], ["O", 0.8187, 0.6148, 0.9599], ["O", 0.8704, 0.0176, 0.913], ["Be", 0.3083, 0.6128, 0.825], ["O", 0.7229, 0.4716, 0.7279], ["Be", 0.751, 0.9946, 0.8912], ["O", 0.9738, 0.4735, 0.959], ["O", 0.6221, 0.9853, 0.8314], ["O", 0.7047, 0.9024, 0.9604], ["O", 0.1929, 0.835, 0.7756], ["Be", 0.6167, 0.0562, 0.746], ["O", 0.3447, 0.8534, 0.9089], ["O", 0.1911, 0.4977, 0.73], ["O", 0.114, 0.6158, 0.9081], ["O", 0.647, 0.6583, 0.9153], ["O", 0.3458, 0.7632, 0.8107], ["Be", 0.9977, 0.2156, 0.8132], ["Be", 0.1543, 0.3404, 0.9165], ["Be", 0.3165, 0.8822, 0.7468], ["O", 0.5081, 0.0701, 0.8711], ["O", 0.1491, 0.365, 0.9559], ["Be", 0.3707, 0.7037, 0.7125], ["Be", 0.5129, 0.6388, 0.7887], ["Be", 0.1189, 0.2128, 0.7097], ["Ti", 0.4956, 0.9331, 0.8001], ["O", 0.1492, 0.2752, 0.8264], ["Be", 0.6384, 0.8611, 0.7109], ["N", 0.658, 0.264, 0.8342], ["Be", 0.8586, 0.1271, 0.7158], ["Be", 0.1268, 0.5876, 0.944], ["Be", 0.2716, 0.1706, 0.893], ["O", 0.4893, 0.9511, 0.9589], ["Ti", 0.466, 0.1646, 0.8414], ["O", 0.2641, 0.3415, 0.7724], ["O", 0.0024, 0.2046, 0.7338], ["O", 0.885, 0.0467, 0.8144], ["Be", 0.4727, 0.3737, 0.8795], ["Be", 0.2439, 0.9791, 0.7971], ["O", 0.9275, 0.81, 0.8246], ["Be", 0.3415, 0.8262, 0.9467], ["O", 0.5072, 0.3683, 0.8038], ["O", 0.5201, 0.5521, 0.7629], ["N", 0.1543, 0.0319, 0.8146], ["Be", 0.6583, 0.124, 0.8521], ["O", 0.7393, 0.8681, 0.8644], ["O", 0.995, 0.3343, 0.9098], ["O", 0.4478, 0.9618, 0.6821], ["Be", 0.2566, 0.4061, 0.8056], ["O", 0.6156, 0.1731, 0.724], ["Be", 0.0012, 0.3406, 0.6872], ["Be", 0.467, 0.0871, 0.7032], ["Be", 0.9636, 0.4816, 0.8976], ["Be", 0.8688, 0.7756, 0.751], ["Be", 0.6572, 0.3752, 0.8054], ["Be", 0.603, 0.9324, 0.9425], ["Be", 0.5217, 0.5193, 0.9282], ["Be", 0.2869, 0.8789, 0.6983], ["O", 0.6107, 0.9489, 0.9075], ["Be", 0.0869, 0.9178, 0.8437], ["O", 0.7824, 0.5236, 0.8264], ["O", 0.5667, 0.4937, 0.684], ["O", 0.0361, 0.4992, 0.6852], ["O", 0.8378, 0.5003, 0.9123], ["Be", 0.1114, 0.5861, 0.7195], ["O", 0.6126, 0.8077, 0.7883], ["Be", 0.7147, 0.5738, 0.7048]]}, "structure_after_r2scan": {"lattice_angstrom": [[9.567, 5.524, 0.0], [-9.567, 5.524, 0.0], [0.0, 0.0, 43.763]], "sites_fractional": [["Ga", 0.0082, 0.5037, 0.6426], ["Ga", 0.1656, 0.8324, 0.6381], ["Ga", 0.9985, 0.9953, 0.6435], ["Ga", 0.1684, 0.3276, 0.6416], ["Ga", 0.3359, 0.6592, 0.6409], ["Ga", 0.3432, 0.1672, 0.6432], ["Ga", 0.51, 0.5017, 0.6428], ["Ga", 0.6698, 0.8355, 0.6394], ["Ga", 0.4941, 0.9921, 0.6411], ["Ga", 0.6728, 0.3305, 0.6367], ["Ga", 0.8345, 0.6641, 0.6388], ["Ga", 0.8332, 0.1668, 0.6434], ["N", 0.1722, 0.6669, 0.6264], ["N", 0.3332, 0.0001, 0.626], ["N", 0.1703, 0.1592, 0.6289], ["N", 0.3394, 0.494, 0.6268], ["N", 0.4998, 0.829, 0.6267], ["N", 0.5034, 0.3334, 0.626], ["N", 0.6694, 0.6674, 0.626], ["N", 0.8389, 0.0041, 0.627], ["N", 0.664, 0.1569, 0.6261], ["N", 0.8414, 0.5014, 0.626], ["N", 0.9985, 0.8329, 0.6255], ["N", 0.0013, 0.3338, 0.6266], ["Ga", 0.1671, 0.6657, 0.5818], ["Ga", 0.3339, 0.0012, 0.5817], ["Ga", 0.1672, 0.1652, 0.5831], ["Ga", 0.3343, 0.4987, 0.5823], ["Ga", 0.4996, 0.8328, 0.5819], ["Ga", 0.4992, 0.3335, 0.5818], ["Ga", 0.6661, 0.6661, 0.5816], ["Ga", 0.8351, 0.0019, 0.5824], ["Ga", 0.6667, 0.1641, 0.5817], ["Ga", 0.8357, 0.5008, 0.5814], ["Ga", 0.9996, 0.8343, 0.5814], ["Ga", 0.9998, 0.3334, 0.5824], ["N", 0.0, 0.5, 0.5672], ["N", 0.1667, 0.8333, 0.5672], ["N", 0.0, 0.0, 0.5672], ["N", 0.1667, 0.3333, 0.5672], ["N", 0.3333, 0.6667, 0.5672], ["N", 0.3333, 0.1667, 0.5672], ["N", 0.5, 0.5, 0.5672], ["N", 0.6667, 0.8333, 0.5672], ["N", 0.5, 0.0, 0.5672], ["N", 0.6667, 0.3333, 0.5672], ["N", 0.8333, 0.6667, 0.5672], ["N", 0.8333, 0.1667, 0.5672], ["Ga", 0.0, 0.5, 0.5224], ["Ga", 0.1667, 0.8333, 0.5224], ["Ga", 0.0, 0.0, 0.5224], ["Ga", 0.1667, 0.3333, 0.5224], ["Ga", 0.3333, 0.6667, 0.5224], ["Ga", 0.3333, 0.1667, 0.5224], ["Ga", 0.5, 0.5, 0.5224], ["Ga", 0.6667, 0.8333, 0.5224], ["Ga", 0.5, 0.0, 0.5224], ["Ga", 0.6667, 0.3333, 0.5224], ["Ga", 0.8333, 0.6667, 0.5224], ["Ga", 0.8333, 0.1667, 0.5224], ["N", 0.1667, 0.6667, 0.5078], ["N", 0.3333, 1.0, 0.5078], ["N", 0.1667, 0.1667, 0.5078], ["N", 0.3333, 0.5, 0.5078], ["N", 0.5, 0.8333, 0.5078], ["N", 0.5, 0.3333, 0.5078], ["N", 0.6667, 0.6667, 0.5078], ["N", 0.8333, 1.0, 0.5078], ["N", 0.6667, 0.1667, 0.5078], ["N", 0.8333, 0.5, 0.5078], ["N", 0.0, 0.8333, 0.5078], ["N", 1.0, 0.3333, 0.5078], ["Ga", 0.1667, 0.6667, 0.4631], ["Ga", 0.3333, 1.0, 0.4631], ["Ga", 0.1667, 0.1667, 0.4631], ["Ga", 0.3333, 0.5, 0.4631], ["Ga", 0.5, 0.8333, 0.4631], ["Ga", 0.5, 0.3333, 0.4631], ["Ga", 0.6667, 0.6667, 0.4631], ["Ga", 0.8333, 1.0, 0.4631], ["Ga", 0.6667, 0.1667, 0.4631], ["Ga", 0.8333, 0.5, 0.4631], ["Ga", 0.0, 0.8333, 0.4631], ["Ga", 1.0, 0.3333, 0.4631], ["N", 0.0, 0.5, 0.4485], ["N", 0.1667, 0.8333, 0.4485], ["N", 0.0, 0.0, 0.4485], ["N", 0.1667, 0.3333, 0.4485], ["N", 0.3333, 0.6667, 0.4485], ["N", 0.3333, 0.1667, 0.4485], ["N", 0.5, 0.5, 0.4485], ["N", 0.6667, 0.8333, 0.4485], ["N", 0.5, 0.0, 0.4485], ["N", 0.6667, 0.3333, 0.4485], ["N", 0.8333, 0.6667, 0.4485], ["N", 0.8333, 0.1667, 0.4485], ["Ga", 0.0, 0.5, 0.4037], ["Ga", 0.1667, 0.8333, 0.4037], ["Ga", 0.0, 0.0, 0.4037], ["Ga", 0.1667, 0.3333, 0.4037], ["Ga", 0.3333, 0.6667, 0.4037], ["Ga", 0.3333, 0.1667, 0.4037], ["Ga", 0.5, 0.5, 0.4037], ["Ga", 0.6667, 0.8333, 0.4037], ["Ga", 0.5, 0.0, 0.4037], ["Ga", 0.6667, 0.3333, 0.4037], ["Ga", 0.8333, 0.6667, 0.4037], ["Ga", 0.8333, 0.1667, 0.4037], ["N", 0.1667, 0.6667, 0.3891], ["N", 0.3333, 1.0, 0.3891], ["N", 0.1667, 0.1667, 0.3891], ["N", 0.3333, 0.5, 0.3891], ["N", 0.5, 0.8333, 0.3891], ["N", 0.5, 0.3333, 0.3891], ["N", 0.6667, 0.6667, 0.3891], ["N", 0.8333, 1.0, 0.3891], ["N", 0.6667, 0.1667, 0.3891], ["N", 0.8333, 0.5, 0.3891], ["N", 0.0, 0.8333, 0.3891], ["N", 1.0, 0.3333, 0.3891], ["H", 0.3333, 1.0, 0.3658], ["H", 0.1667, 0.1667, 0.3658], ["H", 0.3333, 0.5, 0.3658], ["H", 0.5, 0.8333, 0.3658], ["H", 0.6667, 0.6667, 0.3658], ["H", 0.6667, 0.1667, 0.3658], ["H", 0.8333, 0.5, 0.3658], ["H", 0.0, 0.8333, 0.3658], ["H", 1.0, 0.3333, 0.3658], ["Ga", 0.9961, 0.4995, 0.0026], ["Ga", 0.1695, 0.8392, 0.9993], ["Ga", 0.9999, 0.0022, 0.9996], ["Ga", 0.1626, 0.3361, 0.9981], ["Ga", 0.3237, 0.6671, 0.9988], ["Ga", 0.3395, 0.1716, 0.0003], ["Ga", 0.4904, 0.5071, 0.9988], ["Ga", 0.6678, 0.8414, 0.0002], ["Ga", 0.4974, 0.9952, 0.9999], ["Ga", 0.6616, 0.3322, 0.0006], ["Ga", 0.8293, 0.6638, 0.0009], ["Ga", 0.8338, 0.1681, 0.0014], ["N", 0.1592, 0.6703, 0.0154], ["N", 0.3352, 0.0036, 0.0152], ["N", 0.1693, 0.1706, 0.0126], ["N", 0.3249, 0.5008, 0.015], ["N", 0.4959, 0.8289, 0.0152], ["N", 0.4996, 0.3425, 0.0141], ["N", 0.664, 0.6698, 0.0131], ["N", 0.8366, 0.0033, 0.0161], ["N", 0.6633, 0.1653, 0.014], ["N", 0.8285, 0.4974, 0.0157], ["N", 0.9988, 0.8338, 0.0131], ["N", 0.9996, 0.3352, 0.0157], ["Ga", 0.1664, 0.6676, 0.0595], ["Ga", 0.3338, 0.0003, 0.0594], ["Ga", 0.1671, 0.1679, 0.0584], ["Ga", 0.3318, 0.5001, 0.059], ["Ga", 0.4992, 0.8322, 0.0592], ["Ga", 0.4999, 0.3351, 0.059], ["Ga", 0.6656, 0.6671, 0.0586], ["Ga", 0.8338, 0.0002, 0.0598], ["Ga", 0.666, 0.166, 0.059], ["Ga", 0.8328, 0.4994, 0.0599], ["Ga", 0.0005, 0.8336, 0.0587], ["Ga", 0.0007, 0.3335, 0.0597], ["N", 0.0, 0.5, 0.074], ["N", 0.1667, 0.8333, 0.074], ["N", 0.0, 0.0, 0.074], ["N", 0.1667, 0.3333, 0.074], ["N", 0.3333, 0.6667, 0.074], ["N", 0.3333, 0.1667, 0.074], ["N", 0.5, 0.5, 0.074], ["N", 0.6667, 0.8333, 0.074], ["N", 0.5, 0.0, 0.074], ["N", 0.6667, 0.3333, 0.074], ["N", 0.8333, 0.6667, 0.074], ["N", 0.8333, 0.1667, 0.074], ["Ga", 0.0, 0.5, 0.1187], ["Ga", 0.1667, 0.8333, 0.1187], ["Ga", 0.0, 0.0, 0.1187], ["Ga", 0.1667, 0.3333, 0.1187], ["Ga", 0.3333, 0.6667, 0.1187], ["Ga", 0.3333, 0.1667, 0.1187], ["Ga", 0.5, 0.5, 0.1187], ["Ga", 0.6667, 0.8333, 0.1187], ["Ga", 0.5, 0.0, 0.1187], ["Ga", 0.6667, 0.3333, 0.1187], ["Ga", 0.8333, 0.6667, 0.1187], ["Ga", 0.8333, 0.1667, 0.1187], ["N", 0.1667, 0.6667, 0.1333], ["N", 0.3333, 1.0, 0.1333], ["N", 0.1667, 0.1667, 0.1333], ["N", 0.3333, 0.5, 0.1333], ["N", 0.5, 0.8333, 0.1333], ["N", 0.5, 0.3333, 0.1333], ["N", 0.6667, 0.6667, 0.1333], ["N", 0.8333, 1.0, 0.1333], ["N", 0.6667, 0.1667, 0.1333], ["N", 0.8333, 0.5, 0.1333], ["N", 0.0, 0.8333, 0.1333], ["N", 1.0, 0.3333, 0.1333], ["Ga", 0.1667, 0.6667, 0.178], ["Ga", 0.3333, 1.0, 0.178], ["Ga", 0.1667, 0.1667, 0.178], ["Ga", 0.3333, 0.5, 0.178], ["Ga", 0.5, 0.8333, 0.178], ["Ga", 0.5, 0.3333, 0.178], ["Ga", 0.6667, 0.6667, 0.178], ["Ga", 0.8333, 1.0, 0.178], ["Ga", 0.6667, 0.1667, 0.178], ["Ga", 0.8333, 0.5, 0.178], ["Ga", 0.0, 0.8333, 0.178], ["Ga", 1.0, 0.3333, 0.178], ["N", 0.0, 0.5, 0.1927], ["N", 0.1667, 0.8333, 0.1927], ["N", 0.0, 0.0, 0.1927], ["N", 0.1667, 0.3333, 0.1927], ["N", 0.3333, 0.6667, 0.1927], ["N", 0.3333, 0.1667, 0.1927], ["N", 0.5, 0.5, 0.1927], ["N", 0.6667, 0.8333, 0.1927], ["N", 0.5, 0.0, 0.1927], ["N", 0.6667, 0.3333, 0.1927], ["N", 0.8333, 0.6667, 0.1927], ["N", 0.8333, 0.1667, 0.1927], ["Ga", 0.0, 0.5, 0.2374], ["Ga", 0.1667, 0.8333, 0.2374], ["Ga", 0.0, 0.0, 0.2374], ["Ga", 0.1667, 0.3333, 0.2374], ["Ga", 0.3333, 0.6667, 0.2374], ["Ga", 0.3333, 0.1667, 0.2374], ["Ga", 0.5, 0.5, 0.2374], ["Ga", 0.6667, 0.8333, 0.2374], ["Ga", 0.5, 0.0, 0.2374], ["Ga", 0.6667, 0.3333, 0.2374], ["Ga", 0.8333, 0.6667, 0.2374], ["Ga", 0.8333, 0.1667, 0.2374], ["N", 0.1667, 0.6667, 0.252], ["N", 0.3333, 1.0, 0.252], ["N", 0.1667, 0.1667, 0.252], ["N", 0.3333, 0.5, 0.252], ["N", 0.5, 0.8333, 0.252], ["N", 0.5, 0.3333, 0.252], ["N", 0.6667, 0.6667, 0.252], ["N", 0.8333, 1.0, 0.252], ["N", 0.6667, 0.1667, 0.252], ["N", 0.8333, 0.5, 0.252], ["N", 0.0, 0.8333, 0.252], ["N", 1.0, 0.3333, 0.252], ["H", 0.3333, 1.0, 0.2753], ["H", 0.1667, 0.1667, 0.2753], ["H", 0.3333, 0.5, 0.2753], ["H", 0.5, 0.8333, 0.2753], ["H", 0.6667, 0.6667, 0.2753], ["H", 0.6667, 0.1667, 0.2753], ["H", 0.8333, 0.5, 0.2753], ["H", 0.0, 0.8333, 0.2753], ["H", 1.0, 0.3333, 0.2753], ["O", 0.9915, 0.8102, 0.9172], ["O", 0.3252, 0.0049, 0.7246], ["O", 0.2327, 0.0294, 0.9102], ["O", 0.4979, 0.3784, 0.9148], ["O", 0.5583, 0.5026, 0.8588], ["N", 0.9306, 0.4291, 0.8618], ["N", 0.1409, 0.3231, 0.6836], ["O", 0.6617, 0.3437, 0.9578], ["Ti", 0.8189, 0.6582, 0.9187], ["O", 0.8464, 0.6834, 0.682], ["Be", 0.9804, 0.9552, 0.8034], ["Be", 0.7142, 0.5695, 0.8529], ["O", 0.2592, 0.7534, 0.7216], ["Be", 0.9101, 0.2862, 0.8783], ["Be", 0.2244, 0.5756, 0.8902], ["Be", 0.7984, 0.4049, 0.8431], ["O", 0.149, 0.8339, 0.86], ["O", 0.0121, 0.8255, 0.7294], ["Be", 0.8361, 0.5181, 0.7534], ["Be", 0.6175, 0.3243, 0.7436], ["Be", 0.1924, 0.733, 0.8004], ["O", 0.8674, 0.177, 0.9601], ["Be", 0.2059, 0.1789, 0.8337], ["O", 0.1783, 0.126, 0.7206], ["Ti", 0.0255, 0.0143, 0.9133], ["O", 0.6955, 0.1008, 0.7781], ["O", 0.9646, 0.9537, 0.6869], ["O", 0.1575, 0.2057, 0.9074], ["Be", 0.8905, 0.6672, 0.8092], ["N", 0.9544, 0.3141, 0.7891], ["O", 0.7373, 0.7254, 0.7263], ["Be", 0.478, 0.4555, 0.8281], ["Be", 0.5771, 0.6569, 0.737], ["Be", 0.7905, 0.2622, 0.7827], ["Be", 0.0674, 0.9771, 0.7146], ["Be", 0.0367, 0.7311, 0.7561], ["N", 0.2804, 0.6599, 0.9569], ["O", 0.3808, 0.1713, 0.9584], ["Be", 0.9785, 0.3214, 0.9466], ["Be", 0.7203, 0.2428, 0.6964], ["O", 0.7996, 0.6949, 0.8737], ["O", 0.7289, 0.3624, 0.7746], ["O", 0.99, 0.0092, 0.9575], ["Ti", 0.1146, 0.3592, 0.7596], ["O", 0.0506, 0.6128, 0.8136], ["O", 0.7944, 0.134, 0.8676], ["Be", 0.2833, 0.0286, 0.9437], ["Be", 0.4364, 0.3814, 0.7681], ["O", 0.8805, 0.6695, 0.7733], ["O", 0.3304, 0.6209, 0.682], ["Be", 0.5449, 0.344, 0.6881], ["O", 0.4424, 0.5161, 0.958], ["O", 0.1427, 0.8274, 0.68], ["Be", 0.6793, 0.731, 0.8835], ["Be", 0.8104, 0.8135, 0.6934], ["Be", 0.0687, 0.5568, 0.8469], ["O", 0.3946, 0.033, 0.8081], ["O", 0.2796, 0.4956, 0.9089], ["Ti", 0.763, 0.9644, 0.777], ["O", 0.4096, 0.5454, 0.8173], ["Be", 0.8703, 0.8461, 0.8571], ["Be", 0.4818, 0.9585, 0.8944], ["O", 0.6719, 0.327, 0.6781], ["N", 0.8387, 0.2044, 0.6865], ["O", 0.5076, 0.7389, 0.7255], ["Be", 0.5152, 0.2952, 0.9425], ["O", 0.0119, 0.9684, 0.8707], ["N", 0.3482, 0.2356, 0.8609], ["Be", 0.8519, 0.0287, 0.9495], ["O", 0.7248, 0.9946, 0.7318], ["O", 0.1951, 0.5088, 0.7957], ["O", 0.8982, 0.9176, 0.7698], ["O", 0.466, 0.9331, 0.7582], ["O", 0.2196, 0.5896, 0.8555], ["Be", 0.8149, 0.4678, 0.9485], ["O", 0.6937, 0.8415, 0.6807], ["Be", 0.2263, 0.4782, 0.696], ["Be", 0.3051, 0.5284, 0.9453], ["Be", 0.3319, 0.1598, 0.7242], ["O", 0.4089, 0.1945, 0.6856], ["Ti", 0.1651, 0.8267, 0.8991], ["Be", 0.9998, 0.7647, 0.6959], ["O", 0.2173, 0.8769, 0.9574], ["O", 0.456, 0.2836, 0.7439], ["O", 0.0019, 0.581, 0.7442], ["Be", 0.044, 0.4778, 0.7984], ["Be", 0.7622, 0.0029, 0.8417], ["O", 0.8148, 0.616, 0.9597], ["O", 0.8648, 0.0182, 0.9131], ["Be", 0.3022, 0.6115, 0.8246], ["O", 0.721, 0.4727, 0.7278], ["Be", 0.7461, 0.9977, 0.8912], ["O", 0.9704, 0.4753, 0.9589], ["O", 0.618, 0.9876, 0.8312], ["O", 0.6998, 0.9031, 0.9602], ["O", 0.1875, 0.8358, 0.7757], ["Be", 0.6123, 0.0554, 0.7459], ["O", 0.3398, 0.8551, 0.9088], ["O", 0.1862, 0.4973, 0.7299], ["O", 0.1096, 0.6164, 0.9079], ["O", 0.6424, 0.6617, 0.9155], ["O", 0.3406, 0.7618, 0.8104], ["Be", 0.9932, 0.2176, 0.8131], ["Be", 0.1511, 0.3419, 0.9165], ["Be", 0.3118, 0.883, 0.7471], ["O", 0.5006, 0.0699, 0.8706], ["O", 0.1454, 0.3663, 0.9559], ["Be", 0.3669, 0.7053, 0.7125], ["Be", 0.5083, 0.6386, 0.7892], ["Be", 0.1147, 0.2118, 0.7095], ["Ti", 0.4903, 0.9334, 0.8001], ["O", 0.1445, 0.2767, 0.8261], ["Be", 0.635, 0.8606, 0.7109], ["N", 0.6521, 0.2656, 0.8343], ["Be", 0.8543, 0.1249, 0.7158], ["Be", 0.1223, 0.5883, 0.9436], ["Be", 0.2647, 0.1701, 0.8929], ["O", 0.4846, 0.9523, 0.9588], ["Ti", 0.4591, 0.1654, 0.8412], ["O", 0.2613, 0.3406, 0.7722], ["O", 0.9985, 0.2045, 0.7335], ["O", 0.8806, 0.0493, 0.8145], ["Be", 0.4682, 0.3756, 0.8799], ["Be", 0.2384, 0.98, 0.797], ["O", 0.9204, 0.8127, 0.8246], ["Be", 0.3363, 0.8274, 0.9466], ["O", 0.5014, 0.3675, 0.8038], ["O", 0.5173, 0.5534, 0.7632], ["N", 0.1493, 0.033, 0.8146], ["Be", 0.652, 0.126, 0.8519], ["O", 0.7356, 0.8726, 0.8645], ["O", 0.9917, 0.3357, 0.9097], ["O", 0.4437, 0.96, 0.6822], ["Be", 0.2526, 0.4057, 0.8052], ["O", 0.6119, 0.1724, 0.7239], ["Be", 0.9978, 0.3399, 0.6873], ["Be", 0.463, 0.086, 0.7033], ["Be", 0.9591, 0.4851, 0.8973], ["Be", 0.8646, 0.7784, 0.751], ["Be", 0.6514, 0.3758, 0.8055], ["Be", 0.5974, 0.9324, 0.9424], ["Be", 0.5179, 0.522, 0.9282], ["Be", 0.2831, 0.8784, 0.6985], ["O", 0.605, 0.95, 0.9074], ["Be", 0.0816, 0.9189, 0.8437], ["O", 0.7758, 0.5265, 0.8264], ["O", 0.5648, 0.4929, 0.6838], ["O", 0.0316, 0.4978, 0.6855], ["O", 0.8337, 0.502, 0.9122], ["Be", 0.1067, 0.5852, 0.7201], ["O", 0.6082, 0.8078, 0.7884], ["Be", 0.7115, 0.5733, 0.7045]]}, "definitions": "The barrier for holes is the channel's valence edge less the insulator's, and that for electrons is the insulator's conduction edge less the channel's. By our own rule, the glass's valence edge passes over one filled level for every 20 anions, which in oxides usually puts it 0.2 to 0.7 eV under the highest, and with nitrogen can put it further. Its conduction edge passes over up to as many empty levels that are spread over fewer than ten atoms.", "run_times": ["r²SCAN and HSE06 on the channel's crystal (4 atoms): 11 s on 16 vCPUs (Intel Xeon).", "melt, quench and vibrations of the glass with PET-MAD, 6 runs (145 atoms): 2,854 to 3,184 s each on 4 vCPUs (AMD EPYC).", "r²SCAN relaxation of the glass in the DFT code, 6 runs (145 atoms): 162 to 1,066 s each on 16 vCPUs (Intel Xeon).", "levels of the glass in the DFT code, once with HSE06 and twice with dielectric-dependent PBE0, 6 runs (145 atoms): 240 to 420 s each on 16 vCPUs (Intel Xeon).", "melt and quench of the insulator on the channel with PET-MAD, 10 runs (320 atoms): 1,504 to 1,924 s each on 16 vCPUs (AMD EPYC).", "r²SCAN relaxation of the stack in the DFT code, 10 runs (410 atoms): 298 to 1,055 s each on 16 vCPUs (Intel Xeon)."]}